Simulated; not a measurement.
{"formula": "CaMgCuGa", "space_group": "C2/m", "property": "relaxed structure and formation energy", "method": {"name": "r²SCAN", "program": "dft", "known_error": "On alloys and other crystals with few anions or none in our tests, it missed measured formation enthalpies by 0.05 eV per atom and volumes by 1.5% on average. Its competing phases and elements may have used any of our builds. Put on one zero, their energies agreed within 0.13 meV per atom in nine of ten, but about one magnetic run in fifty ended in another state."}, "notes": ["The hull is built from a list of measured and predicted phases of these elements, in the same method. Most of those were relaxed by a learned potential and then loosely by DFT, which in a few left the potential's cell as it was.", "In our tests the cohesive energies of 22 transition metals missed by 0.4 eV per atom on average, and a compound carries its elements' errors in proportion.", "The states at the Fermi level are averaged over about 0.1 eV.", "The formation energy is relative to fcc Ca, hcp Mg, fcc Cu and α-Ga.", "Our list of phases has no other structure of this formula, so none was compared."], "values": {"formation_energy_eV_per_atom": -0.233, "energy_above_hull_meV_per_atom": 97, "cohesive_energy_eV_per_atom": 2.86, "band_gap_eV": 0.0, "states_at_fermi_level_per_eV_per_atom": 0.35, "unenhanced_sommerfeld_coefficient_mJ_per_K2_per_mol_of_atoms": 0.83, "density_g_per_cm3": 3.95, "volume_Å3_per_atom": 20.77, "magnetic_order": "none", "dimensions_of_bonding": 3, "is_polar": false, "nearest_neighbours_Å": {"Cu–Ga": 2.5, "Mg–Cu": 2.64, "Ca–Cu": 2.92}, "neighbours": {"Ca": "3 Cu (1 at 2.92 and 2 at 3.09 Å), 4 Ga (2 at 3.16 and 2 at 3.20 Å), 5 Mg at 3.38 to 3.67 Å and 1 Ca at 3.45 Å", "Mg": "3 Cu (1 at 2.64 and 2 at 2.68 Å), 3 Ga (2 at 2.77 and 1 at 2.91 Å), 2 Mg at 3.21 Å and 5 Ca at 3.38 to 3.67 Å", "Cu": "1 Ga at 2.50 Å, 3 Mg (1 at 2.64 and 2 at 2.68 Å), 2 Cu at 2.74 Å and 3 Ca (1 at 2.92 and 2 at 3.09 Å)", "Ga": "1 Cu at 2.50 Å, 1 Ga at 2.61 Å, 3 Mg (2 at 2.77 and 1 at 2.91 Å) and 4 Ca (2 at 3.16 and 2 at 3.20 Å)"}, "lowest_mixture_of_other_formulas": [{"formula": "CaMgGa", "space_group": "P-62m", "share_of_atoms": 0.35, "formation_energy_eV_per_atom": -0.395, "structure_is_from": "Alexandria"}, {"formula": "MgCu2", "space_group": "Fd-3m", "share_of_atoms": 0.3, "formation_energy_eV_per_atom": -0.126, "structure_is_from": "the Materials Project"}, {"formula": "Ca8Ga7", "space_group": "P2_13", "share_of_atoms": 0.25, "formation_energy_eV_per_atom": -0.519, "structure_is_by_analogy": true}, {"formula": "Mg2Cu3Ga", "space_group": "P6_3/mmc", "share_of_atoms": 0.1, "formation_energy_eV_per_atom": -0.238, "structure_is_from": "Alexandria"}], "energy_above_that_mixture_meV_per_atom": 97}, "structure": {"cell": {"a": 12.474, "b": 4.393, "c": 6.08, "beta": 94.03}, "sites": [["Ca", "4i", 0.0788, 0, 0.2781], ["Mg", "4i", 0.2151, 0, 0.8166], ["Cu", "4i", 0.3055, 0, 0.436], ["Ga", "4i", 0.4116, 0, 0.1032]], "relaxed_in": "r²SCAN", "before_relaxation": {"source": "a calculated one from the Open Quantum Materials Database", "space_group": "C2/m", "cell": {"a": 13.915, "b": 4.431, "c": 5.539, "beta": 98.82}, "sites": [["Ca", "4i", 0.0808, 0, 0.288], ["Mg", "4i", 0.2156, 0, 0.8376], ["Cu", "4i", 0.2882, 0, 0.4277], ["Ga", "4i", 0.4179, 0, 0.1617]]}}, "notes_on_the_results": {"notes": ["DFT reaches this structure both by itself and after a learned potential has taken the relaxation's first steps. No distortion of lower symmetry was looked for, except any that an order of spins or orbitals brings, so the crystal may be unstable against one.", "No moments survive from a start with parallel spins."]}, "run_times": {"relaxation_and_ground_state": ["The learned potential PET-MAD, first guess at the structure, which DFT may not use (8 atoms): 10 s on 4 vCPUs (AMD EPYC).", "r²SCAN single point, 4 runs (8 atoms): from 12 s (64 k-points, spin-polarised) to 20 s (216 k-points, spin-polarised, light settings) on 4 vCPUs (Intel Xeon), summing to 59 s.", "r²SCAN single point (8 atoms, 576 k-points): 8 s on 16 vCPUs (Intel Xeon).", "r²SCAN relaxation, 3 runs (8 atoms, 240 k-points): from 7 s (2 steps) to 19 s (10 steps) on 16 vCPUs (Intel Xeon), summing to 45 s.", "r²SCAN relaxation (8 atoms, 100 k-points, 4 steps): 18 s on 4 vCPUs (Intel Xeon).", "r²SCAN single point with band energies (8 atoms, 288 k-points, bands at 353 k-points): 9 s on 16 vCPUs (Intel Xeon).", "Together these used 22 vCPU-minutes."]}}